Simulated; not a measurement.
{"formula": "Rb4CuF7", "space_group": "C2/m", "property": "refractive index and optical absorption", "method": {"name": "r²SCAN by independent particles, moved to HSE06's gap, without excitons, local fields, phonons or spin–orbit coupling", "program": "dft", "known_error": "We have no test on magnets, and in our tests on 54 other crystals with direct gaps over 1.2 eV, it missed the refractive index measured below the gap by 3% on average."}, "notes": ["HSE06 can hold up moments and open a false gap in a compound of more than divalent copper that is really a metal.", "The onsets share the error of HSE06's gap. In our tests on 44 magnetic insulators of 3d metals, HSE06 missed the measured gap, mostly an edge of absorption, by 0.7 eV on average, and was usually too wide.", "The remaining notes are on the crystal's structure and ground state.", "r²SCAN can choose the wrong magnetic order, or give one to a crystal that really has none."], "caution": "Some of these results are doubtful; see the notes after them.", "structure": {"cell": {"a": 14.638, "b": 4.005, "c": 9.47, "beta": 122.41}, "sites": [["Rb", "4i", 0.2808, 0, 0.6831], ["Rb", "4i", 0.4363, 0, 0.2536], ["Cu", "2a", 0, 0, 0], ["F", "2b", 0, 0.5, 0], ["F", "4i", 0.0615, 0, 0.23], ["F", "4i", 0.1379, 0, 0.03], ["F", "4i", 0.3634, 0, 0.4617]], "relaxed_in": "r²SCAN", "starting_structure": "a calculated one from the Alexandria database"}, "values": {"refractive_index_at_long_wavelengths": 1.55, "electronic_permittivity": 2.39, "refractive_index_at_589_nm": 1.66, "refractive_index_at_589_nm_by_polarisation": {"at 8° from a": 1.53, "nearly perpendicular to the ab plane": 1.68, "along b": 1.75}, "birefringence_at_long_wavelengths": 0.107, "birefringence_at_589_nm": 0.219, "abbe_number": null, "onset_of_direct_absorption_at_1_per_μm_eV": 2.29, "onset_above_band_gap_eV": 0.02, "onset_of_direct_absorption_at_10_per_μm_eV": 3.64, "direct_absorption_at_589_nm_per_μm": 0, "efficiency_of_an_ideal_solar_cell_0.5_μm_thick_by_direct_absorption_percent": 9.7}, "ground_state": {"method": "r²SCAN", "program": "dft", "energy_above_hull_meV_per_atom": 62, "magnetic_order": "antiferromagnetic"}, "notes_on_the_results": {"notes": ["Every transition is moved up by 1.71 eV, which makes the least direct gap 2.29 eV, as in HSE06. That is also its band gap, to within 0.02 eV.", "The transition across r²SCAN's least direct gap is forbidden or nearly so: its Kane energy 2|p|²/m is under 0.01 eV. No transition at that point up to 3.0 eV higher has a mean Kane energy of 1 eV.", "The polarisations' onsets lie close together: their spread, from where one reaches 1 per μm to where all do, is 0.05 eV.", "Up to 9 eV, the mean ε₂, smoothed by 0.1 eV, has 7 peaks, of which the lowest in energy and the most prominent are 0.80 at 2.4 eV, 2.3 at 3.7 eV, 1.1 at 5.0 eV and 1.6 at 6.5 eV.", "The mean index doesn't rise from 656 nm to 486, where it is 1.61 and 1.48, so it has no Abbe number.", "Sunlight (AM1.5G) offers 9.4 mA/cm² above the band gap of 2.27 eV, of which a film 500 nm thick on a mirror, with no reflection at its front, absorbs 5.4. With only the radiative loss of a perfect absorber with that gap, a film's efficiency would be 9.7%. That is as uncertain as the absorption near the edge.", "The shift exceeds the gap that it corrects, so the strength of the absorption near the edge is uncertain. Where that absorption is strong, the index is uncertain too, even at long wavelengths. In a magnet one shift for all transitions is crude, and those within an ion's own shell, which colour many such crystals, are missing.", "The remaining notes are on the crystal's structure and ground state.", "Without a U, the gap in r²SCAN of a compound with moments on an open d shell can be several times too narrow."]}, "run_times": {"this_property": ["HSE06 single point with band energies (24 atoms, 18 k-points, bands at 6 k-points, spin-polarised): 35 s on 16 vCPUs (AMD EPYC).", "r²SCAN single point with independent-particle optics (24 atoms, 96 k-points, 24-point k-mesh for the optics, 195 bands, k·p interpolation between the k-points, spin-polarised): 56 s on 16 vCPUs (AMD EPYC).", "r²SCAN single point with independent-particle optics (24 atoms, 96 k-points, 1 k-point for the optics, 34 empty bands, spin-polarised): 49 s on 16 vCPUs (AMD EPYC).", "Together these used 37 vCPU-minutes."]}}